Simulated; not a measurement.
{"formula": "Li5AlS4", "space_group": "P2_1/m", "property": "phonon spectrum", "method": {"name": "harmonic phonons by finite displacements in r²SCAN", "program": "The DFT code for the forces and phonopy 4.13 for the interpolation, with our own scripts for the force constants and sums", "known_error": "In our tests of r²SCAN on insulators without moments, the highest optical frequency at Γ, without any longitudinal shift, was typically 1.3% from the measured one (91 crystals) and the entropy at 298 K 1.2% (62), with nine in ten within about 6 and 4%, but one soft polar mode was 30% too low."}, "notes": ["The force constants are from frozen waves at 8 distinct wavevectors, on a superlattice that is at least 12 Å across.", "The LO–TO splitting is from Born charges and ε∞ found by perturbation theory with r²SCAN.", "The optical frequencies at Γ are without the shift of the longitudinal modes.", "The sums over the modes are given whether or not the crystal survives to each temperature, and leave out anharmonicity and thermal expansion.", "An instability between the calculated wavevectors could be missed, as could a weak one to a uniform strain.", "The Debye temperature is that of a Debye spectrum with the same mean frequency, and can lie far from the usual one, which rests on the sound waves.", "The dispersion's lines are in the reciprocal axes of the conventional cell, and run from Γ up to the wave that doubles the primitive cell. A point with * is interpolated, which is least sure for the lowest branches, and can make a real mode imaginary. At ζ = 0 the longitudinal modes have their shift for that direction.", "Wavevectors q are in the reciprocal axes of the conventional cell.", "The remaining notes are on the crystal's structure and ground state.", "The gap in r²SCAN is typically 20 to 30% too narrow, by our tests."], "caution": "The crystal's structure or ground state is in some doubt; see the notes after the results.", "structure": {"cell": {"a": 6.227, "b": 7.785, "c": 6.867, "beta": 90.76}, "sites": [["Li", "2a", 0, 0, 0], ["Li", "2e", 0.0159, 0.25, 0.4642], ["Li", "2e", 0.3446, 0.25, 0.8347], ["Li", "4f", 0.354, 0.5154, 0.3343], ["Al", "2e", 0.6322, 0.25, 0.1739], ["S", "2e", 0.2687, 0.25, 0.175], ["S", "2e", 0.7522, 0.25, 0.8676], ["S", "4f", 0.243, 0.5147, 0.6697]], "relaxed_in": "r²SCAN", "starting_structure": "a calculated one from the Open Quantum Materials Database"}, "values": {"has_imaginary_modes": false, "highest_frequency_cm-1": 518, "optical_frequencies_at_gamma_cm-1": [95, 98, 117, 134, 135, 142, 148, 148, 155, 164, 174, 177, 178, 180, 182, 186, 197, 199, 204, 209, 220, 221, 226, 233, 241, 241, 243, 249, 249, 254, 274, 297, 299, 306, 308, 323, 326, 337, 347, 366, 372, 380, 391, 392, 396, 398, 410, 413, 420, 420, 425, 438, 454, 462, 468, 474, 482], "highest_longitudinal_frequency_at_gamma_cm-1": 518, "frequencies_at_zone_boundary_cm-1": {"q = (0, 0, 1/2)": [49, 81, 84, 85, 100, 108, 119, 121, 148, 150, 153, 164, 166, 167, 171, 180, 182, 184, 186, 186, 210, 211, 220, 221, 223, 227, 230, 235, 237, 240, 246, 258, 258, 274, 295, 299, 303, 314, 319, 323, 338, 343, 363, 375, 380, 382, 388, 397, 400, 409, 409, 417, 445, 451, 457, 466, 466, 472, 488, 515], "q = (0, 1/2, 0)": [56, 56, 82, 82, 111, 111, 125, 125, 156, 156, 164, 164, 169, 169, 181, 181, 182, 182, 193, 193, 206, 206, 212, 212, 217, 217, 241, 241, 247, 247, 256, 256, 269, 269, 292, 292, 303, 303, 320, 320, 340, 340, 371, 371, 381, 381, 393, 393, 413, 413, 416, 416, 441, 441, 451, 451, 465, 465, 497, 497], "q = (1/2, 0, 0)": [65, 68, 85, 107, 108, 108, 118, 118, 119, 140, 153, 155, 156, 157, 164, 168, 172, 178, 188, 201, 201, 210, 211, 212, 227, 232, 233, 237, 244, 246, 253, 254, 261, 298, 301, 302, 306, 308, 330, 333, 346, 365, 373, 374, 383, 392, 392, 397, 397, 410, 413, 418, 420, 444, 455, 456, 472, 489, 494, 506], "q = (1/2, 0, 1/2)": [74, 84, 96, 98, 104, 107, 117, 123, 129, 138, 143, 147, 163, 165, 168, 168, 178, 182, 186, 191, 205, 211, 212, 213, 222, 224, 234, 236, 240, 242, 257, 258, 261, 265, 292, 302, 305, 311, 316, 328, 343, 345, 365, 375, 381, 384, 390, 395, 401, 408, 409, 417, 440, 445, 446, 476, 490, 495, 505, 513], "q = (0, 1/2, 1/2)": [76, 76, 100, 100, 111, 111, 126, 126, 138, 138, 154, 154, 165, 165, 180, 180, 189, 189, 208, 208, 210, 210, 214, 214, 220, 220, 232, 232, 238, 238, 254, 254, 264, 264, 293, 293, 301, 301, 319, 319, 335, 335, 371, 371, 379, 379, 394, 394, 408, 408, 412, 412, 451, 451, 453, 453, 477, 477, 493, 493], "q = (1/2, 1/2, 0)": [77, 77, 108, 108, 109, 109, 121, 121, 131, 131, 151, 151, 164, 164, 179, 179, 182, 182, 189, 189, 201, 201, 213, 213, 221, 221, 230, 230, 249, 249, 259, 259, 268, 268, 297, 297, 303, 303, 320, 320, 342, 342, 372, 372, 384, 384, 393, 393, 412, 412, 418, 418, 445, 445, 465, 465, 474, 474, 494, 494], "q = (1/2, 1/2, 1/2)": [84, 84, 98, 98, 118, 118, 122, 122, 140, 140, 146, 146, 162, 162, 168, 168, 190, 190, 200, 200, 203, 203, 213, 213, 218, 218, 230, 230, 244, 244, 251, 251, 259, 259, 297, 297, 304, 304, 318, 318, 338, 338, 372, 372, 380, 380, 395, 395, 406, 406, 414, 414, 453, 453, 462, 462, 490, 490, 498, 498]}, "dispersion_cm-1": {"(ζ, 0, 0)": {"ζ = 0": [0, 0, 0, 95, 98, 117, 134, 135, 148, 148, 154, 155, 164, 174, 177, 178, 182, 186, 186, 197, 201, 204, 209, 220, 225, 226, 241, 241, 242, 243, 249, 249, 267, 297, 299, 303, 308, 321, 323, 337, 347, 366, 368, 372, 380, 391, 392, 396, 398, 410, 413, 420, 422, 438, 447, 454, 462, 468, 475, 498], "ζ = 1/4*": [41, 43, 76, 90, 108, 122, 123, 127, 130, 140, 148, 150, 161, 165, 170, 173, 181, 185, 186, 197, 204, 207, 209, 219, 226, 231, 235, 239, 241, 247, 249, 253, 266, 296, 299, 305, 306, 313, 327, 335, 344, 365, 372, 374, 382, 392, 392, 397, 397, 410, 413, 420, 420, 445, 448, 456, 466, 477, 491, 498], "ζ = 1/2": [65, 68, 85, 107, 108, 108, 118, 118, 119, 140, 153, 155, 156, 157, 164, 168, 172, 178, 188, 201, 201, 210, 211, 212, 227, 232, 233, 237, 244, 246, 253, 254, 261, 298, 301, 302, 306, 308, 330, 333, 346, 365, 373, 374, 383, 392, 392, 397, 397, 410, 413, 418, 420, 444, 455, 456, 472, 489, 494, 506]}, "(0, ζ, 0)": {"ζ = 0": [0, 0, 0, 95, 109, 117, 134, 135, 142, 148, 148, 161, 164, 174, 177, 180, 182, 185, 193, 197, 199, 209, 209, 220, 221, 233, 234, 241, 241, 249, 249, 254, 258, 274, 297, 299, 306, 308, 323, 326, 337, 347, 370, 372, 380, 392, 396, 398, 406, 413, 420, 420, 425, 430, 454, 462, 468, 474, 482, 505], "ζ = 1/4*": [25, 42, 63, 92, 106, 114, 121, 137, 146, 151, 159, 164, 170, 173, 175, 176, 183, 187, 190, 195, 199, 208, 209, 219, 220, 225, 235, 241, 244, 247, 251, 259, 261, 273, 293, 299, 301, 308, 322, 323, 338, 344, 371, 373, 378, 386, 392, 397, 408, 413, 418, 420, 433, 436, 454, 454, 465, 473, 487, 503], "ζ = 1/2": [56, 56, 82, 82, 111, 111, 125, 125, 156, 156, 164, 164, 169, 169, 181, 181, 182, 182, 193, 193, 206, 206, 212, 212, 217, 217, 241, 241, 247, 247, 256, 256, 269, 269, 292, 292, 303, 303, 320, 320, 340, 340, 371, 371, 381, 381, 393, 393, 413, 413, 416, 416, 441, 441, 451, 451, 465, 465, 497, 497]}, "(0, 0, ζ)": {"ζ = 0": [0, 0, 0, 95, 98, 117, 134, 135, 143, 148, 148, 155, 174, 177, 178, 180, 182, 186, 190, 197, 204, 204, 209, 220, 223, 226, 237, 241, 243, 249, 249, 250, 259, 275, 297, 299, 306, 308, 323, 327, 338, 347, 366, 372, 380, 391, 392, 396, 410, 413, 419, 420, 423, 438, 454, 455, 462, 468, 481, 518], "ζ = 1/4*": [33, 40, 70, 91, 101, 114, 123, 129, 145, 150, 152, 158, 165, 174, 177, 177, 181, 184, 184, 196, 207, 209, 218, 220, 224, 230, 230, 234, 242, 243, 246, 255, 260, 275, 296, 300, 304, 314, 320, 324, 337, 345, 365, 374, 380, 388, 390, 396, 402, 409, 411, 419, 442, 443, 455, 461, 464, 469, 485, 517], "ζ = 1/2": [49, 81, 84, 85, 100, 108, 119, 121, 148, 150, 153, 164, 166, 167, 171, 180, 182, 184, 186, 186, 210, 211, 220, 221, 223, 227, 230, 235, 237, 240, 246, 258, 258, 274, 295, 299, 303, 314, 319, 323, 338, 343, 363, 375, 380, 382, 388, 397, 400, 409, 409, 417, 445, 451, 457, 466, 466, 472, 488, 515]}}, "density_of_states": {"bin_width_cm-1": 40, "percent_of_modes": [0, 3, 8, 9, 14, 14, 9, 9, 5, 10, 7, 8, 5]}, "mean_frequency_cm-1": 272, "mean_frequency_by_element_cm-1": {"Li": 296, "Al": 340, "S": 225}, "debye_temperature_of_the_mean_frequency_K": 521, "widest_gap_cm-1": 0, "zero_point_energy_meV_per_atom": 50.6, "vibrational_free_energy_meV_per_atom": {"50 K": 50, "100 K": 49, "200 K": 38, "298 K": 18, "600 K": -82, "1000 K": -272}, "vibrational_entropy_J_per_K_mol_atoms": {"50 K": 1.3, "100 K": 5.5, "200 K": 15.3, "298 K": 23.2, "600 K": 39.1, "1000 K": 51.6}, "isochoric_heat_capacity_J_per_K_mol_atoms": {"50 K": 3.2, "100 K": 9.8, "200 K": 18.0, "298 K": 21.3, "600 K": 23.9, "1000 K": 24.6}, "isochoric_specific_heat_at_298_K_J_per_g_K": 1.12, "mean_on_site_force_constant_N_per_m": {"Li": 41, "Al": 220, "S": 118}, "rms_displacement_along_one_axis_at_298_K_Å": {"Li": 0.163, "Al": 0.102, "S": 0.11}, "rms_displacement_along_one_axis_at_0_K_Å": {"Li": 0.1, "Al": 0.052, "S": 0.056}, "rms_displacement_by_axis_at_298_K_Å": {"Li": {"a": 0.161, "b": 0.166, "c": 0.162}, "Al": {"a": 0.096, "b": 0.104, "c": 0.107}, "S": {"a": 0.105, "b": 0.11, "c": 0.113}}}, "ground_state": {"method": "r²SCAN", "program": "dft", "energy_above_hull_meV_per_atom": 10, "magnetic_order": "none"}, "notes_on_the_results": {"notes": ["The zone's boundary is listed only where a wave doubles the cell. The softest mode there has 68% of its kinetic energy on S, 20% on Li and 13% on Al, and moves the atoms mostly along b. Li moves furthest.", "The spectrum has no gap wider than 6 cm⁻¹.", "The remaining notes are on the crystal's structure and ground state.", "The crystal lies 10 meV per atom above another structure of this formula, one built by analogy with a form of Li₅AlO₄, in space group Pmmn."]}, "run_times": {"this_property": ["r²SCAN single point, 39 runs (20 atoms, 32 k-points): 12 to 21 s each on 4 vCPUs (AMD EPYC), summing to 12 min.", "r²SCAN single point, 117 runs (40 atoms, 16 k-points): 7 to 18 s each on 16 vCPUs (AMD EPYC), summing to 19 min.", "r²SCAN DFPT permittivity and Born charges with their ground state (20 atoms, 36 k-points, further k-points of its own for the field's response): 20 s on 16 vCPUs (AMD EPYC).", "phonopy, phonon spectrum and thermal properties from given force constants (20 atoms): 5 s on 4 vCPUs (AMD EPYC).", "phonopy, phonon density of states from given force constants (20 atoms): 3 s on 4 vCPUs (AMD EPYC).", "phonopy, phonon dispersion from given force constants (20 atoms): 2 s on 4 vCPUs (AMD EPYC).", "Together these used 5.9 vCPU-hours."]}}